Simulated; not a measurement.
{"fragment": "Al(C2H5)3", "formula": "AlC6H15", "covered_by": "CH2CHCH2*, 3 in the cell, or 2.9 a nm²", "face": "IrAl(110)", "about": "Part of a network of reactions for the thermal atomic layer deposition of IrAl on itself. The slab was cut from the crystal at rev-vdW-DF2's lattice (a = 3.006 Å), and is 6.5 Å thick, with its lowest 50% of atoms held and Al and Ir outermost. In rev-vdW-DF2 it had the lowest surface energy, by only 1 to 3%, of 8 endings of 5 low-index faces that aren't polar, each in its smallest cell, at chemical potentials midway between those of the film's equilibria with its two neighbouring solids. In rev-vdW-DF2's tests of this slab with Cl, CO and an adatom, a finer k-mesh than the energies' moved an energy of adsorption by up to 0.04 eV (2.2%), a wider cell (where the site was the same) by 0.02 eV (1.0%), and more held layers by 0.08 eV (4.1%), where the percentages are of those energies' mean size.", "method": "Plane-wave PAW DFT in our DFT code. rev-vdW-DF2 made the structures and vibrations, from starts that learned potentials proposed, and r²SCAN+rVV10, optB88-vdW and RPBE are single points on those structures. optB88-vdW is close kin to rev-vdW-DF2, so their agreement shows little. RPBE has no dispersion, so it binds large fragments too weakly, to the slab and to each other. A star marks what is adsorbed. Energies are electronic, with no zero-point energy unless they say so. PET-MAD ran with D3 dispersion. The slab is Al32Ir32, with its lowest 32 atoms held, in a cell of 1.02 nm² by 25 Å, with a dipole correction. Its k-mesh is 2×2 shifted for structures and 3×3 for energies, which are extrapolated from a Gaussian smearing of 0.2 eV. Each energy had a search for lower electronic states. rev-vdW-DF2's also tested for a magnet, and the other methods have spin only where it found one. In a bond or a structure the slab's atoms are marked (s) and the layer's (l), and z is from the slab's highest atom under the layer alone. Atoms count as bonded within 1.22 times the sum of their covalent radii plus 0.1 Å, and hollows of different stacking aren't told apart. Wavenumbers are with the slab held still, so by the reduced mass the stretch of a bond to one of its atoms is too low, by up to about half where that atom is much the lighter. The layer is held still too, so the stretch of a heavy atom's bond to one of its light atoms can be several times too low. The layer's copies are spectators, and whatever the equation names is added to them. Every structure has that same count, which stay whole on the slab but are arranged anew, and its energy is taken against the layer alone, as its own search arranged it, which needn't be the lowest way. What is added can squeeze the spectators into the rest of a small cell, which can cost more than on a wide face at this coverage. Only a metal atom that is added, bare or in a complex, may bond to spectators, and not if one of its ligands is their like. Any other bond to one counts as another species, and so as another step. Whether such a layer would form, or last at a process's temperature, isn't tested here.", "the_layer_alone_in_rev-vdW-DF2": {"copies_by_their_bonds": {"C to 1 Ir (×3)": 3}}, "known_errors": ["Against 9 binding energies of H, O and small molecules on Ru, Rh and Ir, derived from measurements, the mean absolute error was 0.33 eV (29% of the mean size) in rev-vdW-DF2, 0.49 (43%) in r²SCAN+rVV10, 0.33 (29%) in optB88-vdW and 0.29 (25%) in RPBE. In rev-vdW-DF2, all of them were too strong. RPBE's error is mostly that of NH₃ and two alkanes, which it binds too weakly or not at all. In rev-vdW-DF2, 7 differences between them of over 0.2 eV (0.61 on average) were 25% off, and 100% had the right sign. So rev-vdW-DF2 missed our pass mark (0.2 eV and 25%, with differences under 50% off and 85% right in sign). Trends between faces are barely tested. No measured case had a halogen, a precursor or a large ligand, or was on Mo or a compound.", "In all 26 whole reactions that were checked against tabulated enthalpies (of metal halides, carbonyls and RuO₄), all four methods put the way from the gaseous precursor to the film too far uphill, by a mean 1.6 to 1.9 eV a molecule (47% to 57% of the mean size). Their spread doesn't show this error, and how it's shared among the steps is unknown.", "That check is of clean faces. Among spectators only two values were checked, water's binding among O on Ru and CO's barrier to burning among O on Rh (with 0.44 of a layer, against the measured 0.5), and the mean absolute error was 0.18 eV (20% of the mean size) in rev-vdW-DF2, 0.33 (37%) in r²SCAN+rVV10, 0.18 (21%) in optB88-vdW and 0.27 (30%) in RPBE. These are too few for a pass.", "A lower arrangement may exist. A fragment that is no step's reactant has seldom had such a start.", "Of 161 random states and tops on covered faces, a search twice as long from another seed found one lower by over 0.1 eV for 29 (18%), by 1.12 eV at most, and only a higher one for 25. It found one for 1 of the 2 that had none.", "In 14 random cases with no spin in the narrower cells, VASP's r²SCAN+rVV10 gave the saddles' heights over their two ends within 0.008 eV of this program's on average (1.0% of their mean size), and 0.04 eV at worst."], "search": "The learned potential PET-MAD relaxed 56 starts, and then 48 changes to the lowest. The starts brought the free molecule down onto the layer or into a hole in it, or took its poses from the clean face, so a lower form may lie behind a barrier. One more had DFT's state on the clean face, held while the spectators settled. Some were set aside, as it broke up (19 starts). Another learned potential relaxed the lowest again. DFT relaxed 6 of the proposed structures.", "reaction": "Al(C2H5)3(g) → Al(C2H5)3*", "its_energy_eV": {"covered": {"rev-vdW-DF2": -1.0, "r²SCAN+rVV10": -1.24, "optB88-vdW": -1.14, "RPBE": 1.11, "range": "2.35 eV, 209% of their mean size (0.24 eV without RPBE)", "signs": "differ, but only by RPBE's"}, "clean": {"rev-vdW-DF2": -2.06, "r²SCAN+rVV10": -2.34, "optB88-vdW": -2.05, "RPBE": -0.58}}, "rise_from_the_clean_face_eV": {"rev-vdW-DF2": 1.06, "r²SCAN+rVV10": 1.1, "optB88-vdW": 0.91, "RPBE": 1.69, "range": "0.78 eV, 66% of their mean size (0.19 eV without RPBE)", "signs": "agree"}, "entrance": "PET-MAD pressed the molecule through the layer onto the slab and lifted it off in several ways, and DFT relaxed only the highest point of the lowest one or two, with the height of its centre held and springs that keep its bonds from stretching far, which can raise it. A point whose layer then moved by over 0.8 Å is passed over, so the easiest way in may be lower. It lay 4.2 Å from the slab, and at -0.30 eV against the free molecule in rev-vdW-DF2. So no clear barrier over the gas was seen, but the potential may hide one further in.", "in_rev-vdW-DF2": {"bonded": "Al to 1 Ir", "bonded_on_the_clean_face": "Al to 1 Al and 2 Ir; C to 1 Ir", "bonds_to_the_slab_Å": {"Al1–Ir(s)": [2.83]}, "own_bonds_Å": {"Al1–C2": 2.04, "C2–C5": 1.53, "Al1–C9": 2.04, "C9–C12": 1.54, "Al1–C16": 2.03, "C16–C19": 1.53}, "bader_charge_e": -0.12, "bader_charges_e": {"Al1": 2.14, "C2": -0.59, "C5": 0.03, "C9": -0.59, "C12": 0.03, "C16": -0.59, "C19": 0.03}, "work_function_eV": {"the_layer_alone": 3.97, "with_it": 4.58}, "wavenumbers_cm-1": "52 72 78 83 95 102 130 147 158 184 211 221 231 239 253 269 301 328 467 514 546 547 596 608 881 889 894 928 931 938 967 976 989 1138 1148 1164 1206 1217 1225 1348 1351 1353 1365 1384 1413 1436 1446 1446 1447 1448 1453 2851 2864 2895 2897 2898 2900 2910 2927 2929 2955 2959 2960 2984 2985 2992", "to_the_nearest_spectators_Å": ["H11–H(l) 1.80", "H3–H(l) 1.82", "H17–H(l) 1.89"], "structure_Å": "Al1 0.00 0.00 2.56; C2 1.90 -0.45 3.17; H3 2.59 -0.74 2.35; H4 1.85 -1.34 3.81; C5 2.54 0.70 3.97; H6 1.94 0.92 4.87; H7 2.58 1.63 3.39; H8 3.56 0.47 4.32; C9 -0.31 1.99 2.93; H10 0.61 2.53 2.62; H11 -1.08 2.41 2.25; C12 -0.70 2.36 4.37; H13 0.02 1.95 5.10; H14 -0.74 3.45 4.53; H15 -1.69 1.95 4.63; C16 -1.17 -0.97 3.92; H17 -2.25 -0.92 3.72; H18 -1.03 -0.31 4.79; C19 -0.75 -2.39 4.32; H20 -1.47 -2.87 5.01; H21 -0.64 -3.06 3.46; H22 0.22 -2.39 4.83; Ir(s) -0.53 -0.74 -0.12; H(l) -1.78 4.04 2.53; H(l) 4.40 -0.80 2.59; H(l) -2.47 -2.35 2.50"}, "doubts": ["Some of these results are doubtful; see the notes after them."], "notes_on_the_results": {"doubts": ["In rev-vdW-DF2 2 of 6 starts of Al(C2H5)3* didn't stay as they were. The lowest of those became Al(C2H5)2* + C2H5*, 0.23 eV below the given state, which may be short-lived.", "On PET-MAD 19 of 56 starts of Al(C2H5)3* broke up, so it may split where it reaches the slab, as most of those starts put it in a ready hole in the layer. Its state is only the lowest that stayed whole.", "Al(C2H5)3* on the clean face is 0.10 eV higher in rev-vdW-DF2 in the lowest pose found with no bond past the usual limit.", "In rev-vdW-DF2 1 of 5 starts of Al(C2H5)3* on the clean face didn't stay as they were. The lowest of those became Al(C2H5)2* + C2H5*, 0.34 eV below the given state, which may be short-lived.", "On PET-MAD 25 of 112 starts of Al(C2H5)3* on the clean face broke up, so it may split as it lands. Its state is only the lowest that stayed whole."]}, "run_times": ["a search for a fragment's layers with the learned potential PET-MAD (144 atoms): 3,051 s on 16 vCPUs (AMD EPYC).", "anneals by molecular dynamics, and relaxations with a learned potential, and not DFT (88 atoms): 95 s on one shared H100.", "relaxations with a learned potential, and not DFT, 2 runs (88 to 110 atoms): 2 s each on one shared H100.", "rev-vdW-DF2 relaxation of a slab in our DFT code, 11 runs (88 to 110 atoms): 68 to 283 s each on 16 vCPUs (AMD EPYC, Intel Xeon).", "rev-vdW-DF2 single point on a slab in our DFT code, with a search for lower electronic states, 6 runs (88 to 110 atoms): 20 to 283 s each on 16 vCPUs (AMD EPYC, Intel Xeon).", "a search for a fragment's poses with the learned potential PET-MAD (86 atoms): 1,029 s on 16 vCPUs (AMD EPYC).", "a search for a fragment's poses among spectators with the learned potential PET-MAD (110 atoms): 1,598 s on 16 vCPUs (Intel Xeon).", "a search for spectators' places around a held fragment with the learned potential PET-MAD (110 atoms): 137 s on 16 vCPUs (Intel Xeon).", "r²SCAN+rVV10 single point on a slab in our DFT code, with a search for lower electronic states, 4 runs (88 to 110 atoms): 124 to 188 s each on 16 vCPUs (AMD EPYC, Intel Xeon).", "optB88-vdW single point on a slab in our DFT code, with a search for lower electronic states, 4 runs (88 to 110 atoms): 57 to 71 s each on 16 vCPUs (AMD EPYC, Intel Xeon).", "RPBE single point on a slab in our DFT code, with a search for lower electronic states, 4 runs (88 to 110 atoms): 28 to 89 s each on 16 vCPUs (AMD EPYC, Intel Xeon).", "rev-vdW-DF2 force constants of an adsorbate by finite differences in our DFT code, 4 runs (110 atoms): 313 to 711 s each on 16 vCPUs (AMD EPYC, Intel Xeon).", "rev-vdW-DF2 relaxation with a molecule's height held in our DFT code, with the learned potential PET-MAD choosing the steps, 2 runs (110 atoms): 62 to 203 s each on 16 vCPUs (AMD EPYC, Intel Xeon)."]}